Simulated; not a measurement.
{"formula": "MgGeO3", "space_group": "R-3", "property": "point defect", "of": {"defect": "Cl on O's site"}, "method": {"name": "HSE06 supercell at one k-point, with the atoms held where r²SCAN left them after a search in PBEsol, and corrected for its size", "program": "VASP 6.6.1, with our DFT code for the band gap and the permittivities, and pydefect 0.10.1 for the correction", "known_error": "Twenty donors' levels were 0.13 eV from measured ones on average, but the eight deeper than 0.1 eV were 0.3 off and the worst 1.2."}, "notes": ["Charges from +1 to −1 were calculated, in a supercell of 80 atoms whose images lie 9.9 Å apart. There, at one mean-value k-point, away from Γ, VASP relaxed eleven defect structures with PBEsol, and then, with r²SCAN, the best at each charge that the defect held. A relaxation stops, often at its first step in the second functional, once it is predicted to gain under 4 meV more in the first or 8 meV in the second, and that gain is counted. One that runs out of steps may have up to 50 meV left. The size correction (after Kumagai and Oba) uses a static permittivity of 10.2.", "Only the nearest neighbours are listed, so longer bonds may be left out.", "The remaining notes are on the crystal's structure and ground state.", "The measured crystal that matches it was made under high pressure, and may be only metastable at normal pressure.", "A real form can lie above another if it is made at high pressure or temperature. DFT can also misrank two forms, as r²SCAN puts rutile above anatase, and hcp Co above bcc.", "The gap in r²SCAN is typically 20 to 30% too narrow, by our tests."], "caution": "Some of these results are doubtful; see the notes after them.", "values": {"host_band_gap_eV": 5.94, "stable_charges": null, "transition_levels": [{"charges": "+1/-1", "above_valence_band_eV": null, "below_conduction_band_eV": null}]}, "structure": {"cell": {"a": 4.943, "c": 13.749}, "sites": [["Mg", "6c", 0, 0, 0.1415], ["Ge", "6c", 0, 0, 0.3463], ["O", "18f", 0.0175, 0.3759, 0.9227]], "relaxed_in": "r²SCAN", "starting_structure": "a measured one from the Crystallography Open Database"}, "ground_state": {"method": "r²SCAN", "program": "our DFT code", "energy_above_hull_meV_per_atom": 9, "magnetic_order": "none"}, "notes_on_the_results": {"notes": ["VASP then ran HSE06 on three of the defect's structures and on the perfect cell, with the atoms held. Those are the states that were stable in r²SCAN or might become so, and the hybrid hasn't tested any other charge. The valence-band top is the perfect cell's highest level, moved by r²SCAN's step from its k-point to the true top, and the gap of 5.9 eV is HSE06's by our DFT code.", "As the Fermi level rises through the gap, the defect's charge seems to go from +1 to −1. (+1/−1) isn't settled: at a charge of 0, the study in r²SCAN, with self-interaction taken out, traps its electron, and the hybrid binds it less than that study does, and by under 0.6 eV if at all, on a structure from that study. Whatever that state's energy, the charges +1 and −1 cross 5.60 eV above the valence-band top and 0.33 eV below the conduction-band bottom, so the donor level is at least that deep. The charge of −1 may not be stable at all, since the state at a charge of 0 may lie lower.", "Counting from the valence-band top, the study from r²SCAN's energies, in the same gap, has (+1/0) at 5.05 eV. That study's energy at a charge of 0 isn't plain r²SCAN's, whose self-interaction tends to spread a carrier. The trapped electron's energy is taken from its orbital, as calculated in the same structure without that carrier. Not all of that study's levels are settled.", "At a charge of +1, it has 2 Ge at 2.21 to 2.37 Å and 2 Mg at 2.24 to 2.35 Å, where O had 2 Ge at 1.86 to 1.95 Å and 2 Mg at 2.02 to 2.18 Å, and lies 0.3 Å off the site. At a charge of −1, it has 2 Mg at 2.21 to 2.31 Å and 2 Ge at 2.22 to 2.58 Å, where O had 2 Ge at 1.86 to 1.95 Å and 2 Mg at 2.02 to 2.18 Å, and lies 0.3 Å off the site.", "With self-interaction taken out, the study in r²SCAN traps an electron 0.89 eV from the conduction-band bottom, at a charge of 0. Methods can differ by half an eV or more on such a carrier, even on one structure.", "These further numbers aren't settled. A state at a charge of 0 isn't counted, since a carrier is bound less than in r²SCAN with its self-interaction taken out. If it is counted, then by HSE06's own states, at +1, 0 and −1, the metastable (+1/0) lies 0.17 eV below the conduction-band bottom.", "No starting structure put a second electron into the first one's distortion, so a state with two may lie lower than any here, which would deepen its level or add one.", "HSE06 often makes so wide a gap too narrow, by a few tenths of an eV or, in the widest, by over 2 eV, so levels may lie further from one edge or both than is given, and one just inside the true gap may be missed.", "The remaining notes are on the crystal's structure and ground state.", "The crystal lies 9 meV per atom above another structure of this formula, a measured one (COD 9000963) in space group C2/c."]}, "run_times": {"this_property": ["Our DFT code, r²SCAN single point (10 atoms, 100 k-points): 6 s on 4 vCPUs (AMD EPYC).", "Our DFT code, HSE06 single point with band energies (10 atoms, 4×4×4 k-mesh, bands at 2 k-points): 13 s on 16 vCPUs (AMD EPYC).", "Our DFT code, r²SCAN single point with band energies (10 atoms, 6×6×6 k-mesh, bands at 4 k-points): 7 s on 4 vCPUs (AMD EPYC).", "Our DFT code, r²SCAN DFPT Γ-point phonons, permittivity and Born charges with their ground state (10 atoms, 100 k-points, further k-points of its own for the field's response): 8 s on 16 vCPUs (AMD EPYC).", "pydefect, finite-size charge corrections, 18 runs: 2 to 4 s each on 4 vCPUs, summing to 52 s.", "Its runs, timed or not, include those on the perfect crystal, and the semilocal search for the defect's structures."]}}